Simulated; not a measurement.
{"formula": "FrCuThS3", "space_group": "Cmcm", "property": "electric field gradients and quadrupole couplings", "method": {"name": "r²SCAN+rVV10", "program": "dft", "known_error": "In our tests on 74 crystals, 83 quadrupole couplings of various elements lay typically 10% from the measured ones, and within 25% four times in five, though small ones can be far off."}, "notes": ["The gradients are for atoms at rest. Vzz is the tensor's principal value of largest size. A coupling is the size of eQVzz/h, for the isotope's tabulated quadrupole moment Q (Stone, IAEA, INDC(NDS)-0833, 2021). A site's number counts its element's sites in the structure's order.", "Spin–orbit coupling is left out, which can move the gradients at and beside Th. In our tests it moved some heavy elements' by next to nothing, and Bi's in Bi₂Se₃ by over half.", "We haven't compared a gradient at Fr and Th with measurement, so the known error doesn't cover it.", "The remaining notes are on the crystal's structure and ground state.", "Nearly all the compounds of Fr from which the hull is built are copies of like elements' compounds, so a missing competing phase is likelier than usual.", "r²SCAN+rVV10 puts Cu's and Ag's filled d levels too high, so such a compound's gap is typically 0.6 to 1.1 eV too narrow, and can close."], "caution": "Some of these results are doubtful; see the notes after them.", "values": {"sites": {"Fr": {"Vzz_1e21_V_per_m2": 15.5, "asymmetry": 0.95}, "Cu": {"Vzz_1e21_V_per_m2": -0.89, "asymmetry": 0.73, "Vzz_axis": "along c", "isotope": "63Cu", "quadrupole_coupling_size_MHz": 4.73, "highest_NQR_line_MHz": 2.57}, "Th": {"Vzz_1e21_V_per_m2": 14.5, "asymmetry": 0.65, "isotope": "229Th", "quadrupole_coupling_size_MHz": 1089, "highest_NQR_line_MHz": 305}, "S1": {"Vzz_1e21_V_per_m2": 5.58, "asymmetry": 0.65, "isotope": "33S", "quadrupole_coupling_size_MHz": 9.37, "highest_NQR_line_MHz": 5.0}, "S2": {"Vzz_1e21_V_per_m2": 5.49, "asymmetry": 0.09, "isotope": "33S", "quadrupole_coupling_size_MHz": 9.21, "highest_NQR_line_MHz": 4.61}}}, "structure": {"cell": {"a": 4.1, "b": 15.488, "c": 10.586}, "sites": [["Fr", "4c", 0, 0.2602, 0.25], ["Cu", "4c", 0, 0.5346, 0.25], ["Th", "4a", 0, 0, 0], ["S", "4c", 0, 0.9486, 0.25], ["S", "8f", 0, 0.386, 0.5644]], "relaxed_in": "r²SCAN+rVV10", "starting_structure": "a guess, made by putting other elements into another crystal's structure, with its cell estimated from like compounds, by learned potentials and a fit to DFT's volumes"}, "ground_state": {"method": "r²SCAN+rVV10", "program": "dft", "energy_above_hull_meV_per_atom": 0, "magnetic_order": "none"}, "notes_on_the_results": {"notes": ["By Löwdin's projections, Cu's d orbitals hold 9.76 electrons, and dxy + dx²−y² − (dxz + dyz)/2 − dz² is +0.05, with z along the axis of Vzz. These counts move charge from anions to cations, so they compare only between sites with like neighbours, and to about 0.03 electron. A positive imbalance makes Vzz more positive, but uneven p orbitals, which aren't counted, often outweigh it.", "Where the asymmetry is near 1, Vzz's sign and axis say little."]}, "run_times": {"this_property": ["r²SCAN+rVV10 single point with electric field gradients (12 atoms, 120 k-points): 53 s on 4 vCPUs (Intel Xeon).", "r²SCAN+rVV10 single point (12 atoms, 120 k-points): 79 s on 4 vCPUs (Intel Xeon).", "Together these used 8.8 vCPU-minutes."]}}